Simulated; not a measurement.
{"formula": "WB3", "space_group": "P6_3/mmc", "property": "relaxed structure and formation energy", "method": {"name": "r²SCAN", "program": "our DFT code", "known_error": "On alloys and other crystals with few anions or none in our tests, it missed measured formation enthalpies by 0.05 eV per atom and volumes by 1.5% on average."}, "notes": ["A learned potential took the relaxation's first steps, and DFT finished it. No distortion of lower symmetry was looked for, except any that an order of spins or orbitals brings, so the crystal may be unstable against one.", "The values with spin–orbit coupling rest on a further run, with no atom moved. All the others leave it out. In our tests on six compounds, our DFT code and VASP differed by 0.01 eV per atom on average in the coupling's effect on the formation energy.", "The hull is built from a list of measured and predicted phases of these elements, in the same method. Most of those were relaxed by a learned potential and then loosely by DFT, which in a few left the potential's cell as it was.", "In our tests the cohesive energies of 22 transition metals missed by 0.4 eV per atom on average, and a compound carries its elements' errors in proportion.", "The states at the Fermi level are averaged over about 0.1 eV.", "A label such as W1 counts that element's sites, in the structure's order.", "The formation energy is relative to bcc W and α-rhombohedral B."], "structure": {"cell": {"a": 5.182, "c": 6.299}, "sites": [["W", "2b", 0, 0, 0.25], ["W", "2c", "1/3", "2/3", 0.25], ["B", "12i", 0.3347, 0, 0]], "relaxed_in": "r²SCAN", "before_relaxation": {"source": "a calculated one from the Open Quantum Materials Database", "space_group": "P6_3/mmc", "cell": {"a": 5.197, "c": 6.321}, "sites": [["W", "2b", 0, 0, 0.25], ["W", "2c", "1/3", "2/3", 0.25], ["B", "12i", 0.3347, 0, 0]]}}, "values": {"formation_energy_eV_per_atom": -0.302, "energy_above_hull_meV_per_atom": 11, "cohesive_energy_eV_per_atom": 6.94, "band_gap_eV": 0.0, "states_at_fermi_level_per_eV_per_atom": 0.06, "unenhanced_sommerfeld_coefficient_mJ_per_K2_per_mol_of_atoms": 0.15, "density_g_per_cm3": 9.81, "volume_Å3_per_atom": 9.15, "magnetic_order": "none", "formation_energy_with_spin_orbit_eV_per_atom": -0.286, "band_gap_with_spin_orbit_eV": 0.0, "states_at_fermi_level_with_spin_orbit_per_eV_per_atom": 0.06, "dimensions_of_bonding": 3, "is_polar": false, "nearest_neighbours_Å": {"B–B": 1.71, "W–B": 2.33}, "neighbours": {"W1": "12 B at 2.34 Å and 5 W (3 at 2.99 and 2 at 3.15 Å)", "W2": "12 B at 2.33 Å and 3 W at 2.99 Å", "B": "3 B (1 at 1.71 and 2 at 1.73 Å) and 4 W (2 at 2.33 and 2 at 2.34 Å)"}, "lowest_mixture_of_other_formulas": [{"formula": "WB4", "space_group": "P6_3/mmc", "share_of_atoms": 0.625, "formation_energy_eV_per_atom": -0.242, "structure_is_from": "OQMD"}, {"formula": "WB2", "space_group": "P6_3/mmc", "share_of_atoms": 0.375, "formation_energy_eV_per_atom": -0.367, "structure_is_from": "our own calculations"}], "energy_above_that_mixture_meV_per_atom": -13}, "notes_on_the_results": {"notes": ["The crystal lies 11 meV per atom above another structure of this formula, one built by analogy with a form of MoB₃, in space group R-3m. That structure has a formation energy of −0.312 eV per atom and 9.1 Å³ per atom, and is listed with 8 atoms in its primitive cell. On its own mesh of k-points, that structure's gap is zero in r²SCAN.", "No moments survive from a start with parallel spins.", "Its electrons could fill whole bands, but these overlap the next by at least 1.52 eV."]}, "run_times": {"relaxation_and_ground_state": ["The learned potential PET-MAD, first guess at the structure, which DFT may not use (16 atoms): 15 s on 4 vCPUs (AMD EPYC).", "Our DFT code, r²SCAN single point, 4 runs (16 atoms): from 9 s (100 k-points, spin-polarised) to 28 s (294 k-points, spin-polarised, light settings) on 4 vCPUs (AMD EPYC), summing to 63 s.", "Our DFT code, r²SCAN relaxation (16 atoms, 294 k-points, 5 steps): 18 s on 16 vCPUs (AMD EPYC).", "Our DFT code, r²SCAN single point with band energies (16 atoms, 448 k-points, bands at 150 k-points): 9 s on 16 vCPUs (AMD EPYC).", "Our DFT code, r²SCAN single point with density of states (16 atoms, 180 k-points, 1,440-point k-mesh for the density of states): 6 s on 16 vCPUs (AMD EPYC).", "Our DFT code, r²SCAN+SOC single point with density of states (16 atoms, 180 k-points, 1,440-point k-mesh for the density of states): 83 s on 16 vCPUs (AMD EPYC).", "Together these used 36 vCPU-minutes."]}}